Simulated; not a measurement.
{"formula": "Sr2Ni4Sb3As", "space_group": "P-4m2", "property": "band gap", "method": {"name": "HSE06, without phonons or spin–orbit coupling", "program": "dft", "known_error": "In our tests HSE06 closed several narrow gaps, of up to 0.3 eV, and an optical one of 0.75 eV. A zero can also be false where the real crystal has a lower symmetry."}, "values": {"band_gap_eV": 0.0, "band_gap_with_spin_orbit_eV": null}, "structure": {"cell": {"a": 4.442, "c": 10.065}, "sites": [["Sr", "2g", 0, 0.5, 0.2505], ["Ni", "1a", 0, 0, 0], ["Ni", "1b", 0.5, 0.5, 0], ["Ni", "2g", 0, 0.5, 0.6142], ["Sb", "1c", 0.5, 0.5, 0.5], ["Sb", "2g", 0, 0.5, 0.8719], ["As", "1d", 0, 0, 0.5]], "relaxed_in": "r²SCAN", "starting_structure": "a calculated one from the Alexandria database"}, "ground_state": {"method": "r²SCAN", "program": "dft", "energy_above_hull_meV_per_atom": 32, "band_gap_eV": 0.0, "band_gap_with_spin_orbit_eV": 0.0, "magnetic_order": "none"}, "notes_on_the_results": {"notes": ["HSE06 with spin–orbit coupling wasn't run, since so plain a metal would have no gap with it either."]}, "run_times": {"this_property": ["HSE06 single point with band energies (10 atoms, 72 k-points, bands at 4 k-points): 36 s on 16 vCPUs (AMD EPYC)."]}}